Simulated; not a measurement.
{"formula": "Tl3V2Cl7", "space_group": "Cmmm", "property": "refractive index and optical absorption", "method": {"name": "r²SCAN+U+rVV10 by independent particles, moved to HSE06's gap, without excitons, local fields, phonons or spin–orbit coupling", "program": "dft", "known_error": "We have no test on magnets, and in our tests on 54 other crystals with direct gaps over 1.2 eV, it missed the refractive index measured below the gap by 3% on average."}, "notes": ["In a magnet one shift for all transitions is crude, and those within an ion's own shell, which colour many such crystals, are missing. If p, d or f levels of Tl form a band edge, spin–orbit coupling mixes them, which can brighten a weak or forbidden transition, though not one that parity forbids, and can shrink the spread between polarisations.", "The onsets share the error of HSE06's gap. In our tests on 44 magnetic insulators of 3d metals, HSE06 missed the measured gap, mostly an edge of absorption, by 0.7 eV on average, and was usually too wide.", "The remaining notes are on the crystal's structure and ground state.", "In our tests on five chlorides and bromides, the gap in r²SCAN with a U was up to 1.5 eV too narrow.", "With spin–orbit coupling a gap in r²SCAN+U+rVV10 is usually too narrow, so it needn't be nearer the real one than the gap without.", "r²SCAN+U+rVV10 can choose the wrong magnetic order, or give one to a crystal that really has none."], "caution": "Some of these results are doubtful; see the notes after them.", "values": {"refractive_index_at_long_wavelengths": 2.04, "electronic_permittivity": 4.17, "refractive_index_at_589_nm": 2.11, "refractive_index_at_589_nm_by_polarisation": {"along a": 2.1, "along b": 2.1, "along c": 2.12}, "birefringence_at_long_wavelengths": 0.014, "birefringence_at_589_nm": 0.016, "abbe_number": 21, "onset_of_direct_absorption_at_1_per_μm_eV": 3.27, "onset_above_band_gap_eV": 0.33, "onset_of_direct_absorption_at_10_per_μm_eV": 5.11, "direct_absorption_at_589_nm_per_μm": 0, "efficiency_of_an_ideal_solar_cell_0.5_μm_thick_by_direct_absorption_percent": 2.6}, "structure": {"cell": {"a": 4.951, "b": 24.746, "c": 4.87}, "sites": [["Tl", "2a", 0, 0, 0], ["Tl", "4i", 0, 0.1902, 0], ["V", "4j", 0, 0.3986, 0.5], ["Cl", "2c", 0.5, 0, 0.5], ["Cl", "4i", 0, 0.4005, 0], ["Cl", "4j", 0, 0.0989, 0.5], ["Cl", "4j", 0, 0.3001, 0.5]], "relaxed_in": "r²SCAN+U+rVV10 (U = 1 eV on V)", "starting_structure": "a calculated one from the Alexandria database"}, "ground_state": {"method": "r²SCAN+U+rVV10", "program": "dft", "energy_above_hull_meV_per_atom": 32, "magnetic_order": "antiferromagnetic"}, "notes_on_the_results": {"notes": ["Every transition is moved up by 0.71 eV, which makes the least direct gap 2.96 eV, as in HSE06. That is also its band gap, to within 0.02 eV.", "The transition across r²SCAN+U+rVV10's least direct gap is weak: its Kane energy 2|p|²/m is 0.02 eV, as a mean over polarisations (0.00 along a, 0.01 along b and 0.07 along c). That is summed over the 2 transitions within about 0.03 eV of the lowest. The first transition at that point whose mean Kane energy is 1 eV or more lies 1.85 eV higher.", "Direct absorption that is under 1 per μm, but can still matter in a thick piece, begins at the least direct gap of 2.96 eV.", "Some polarisation reaches 1 per μm at 3.19 eV, and at 3.44 eV all of them do, a spread of 0.25 eV. By axis, it is first reached at 3.44 eV along a, 3.33 eV along b and 3.19 eV along c.", "Up to 10 eV, the mean ε₂, smoothed by 0.1 eV, has peaks of 0.55 at 3.9 eV and 6.6 at 6.4 eV.", "Sunlight (AM1.5G) offers 2.2 mA/cm² above the band gap of 2.94 eV, of which a film 500 nm thick on a mirror, with no reflection at its front, absorbs 1.1. With only the radiative loss of a perfect absorber with that gap, a film's efficiency would be 2.6%.", "Spin–orbit coupling, which is left out, narrows the band gap by an estimated 0.24 eV, and may move the onsets by as much. The Abbe number would be lower, with the edge so near to blue light.", "The remaining notes are on the crystal's structure and ground state.", "The crystal's strongest bonds, judged by their lengths, formed layers before its relaxation, and now form a three-dimensional network."]}, "run_times": {"this_property": ["HSE06 single point with band energies (24 atoms, 16 k-points, bands at 4 k-points, spin-polarised): 34 s on 16 vCPUs (AMD EPYC).", "r²SCAN+U+rVV10 single point with independent-particle optics (24 atoms, 72 k-points, 36-point k-mesh for the optics, 243 bands, k·p interpolation between the k-points, spin-polarised): 3.2 min on 16 vCPUs (Intel Xeon).", "r²SCAN+U+rVV10 single point with independent-particle optics (24 atoms, 72 k-points, 1 k-point for the optics, 62 empty bands, spin-polarised): 87 s on 16 vCPUs (Intel Xeon).", "Together these used 84 vCPU-minutes."]}}